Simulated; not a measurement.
{"formula": "BiPdCl6", "space_group": "C2/m", "property": "effective masses", "method": {"name": "r²SCAN+rVV10 without spin–orbit coupling or phonons, as the bare bands' conductivity masses, averaged over each edge's carriers at 300 K", "program": "The DFT code and BoltzTraP2 26.3.1", "known_error": "We have no test on magnets, whose masses depend strongly on the functional."}, "notes": ["A carrier's mass is the harmonic mean over directions.", "The distance to the next band is the least at one k-point, among the states within 0.1 eV of the edge.", "Spin–orbit coupling on its heavy atoms can change the masses markedly.", "The moments are held in their order, which a real crystal may have lost at 300 K. Another order, even of nearly the same energy, can halve or double a heavy mass.", "Values are capped at 50 mₑ. A heavier mass is only rough, and the interpolation's noise can make it far too light.", "The remaining notes are on the crystal's structure and ground state.", "Without a U, the gap in r²SCAN+rVV10 of a compound with moments on an open d shell can be several times too narrow.", "r²SCAN+rVV10 can choose the wrong magnetic order, or give one to a crystal that really has none."], "caution": "Some of these results are doubtful; see the notes after them.", "structure": {"cell": {"a": 7.526, "b": 9.896, "c": 6.736, "beta": 111.34}, "sites": [["Bi", "2a", 0, 0, 0], ["Pd", "2c", 0, 0, 0.5], ["Cl", "4i", 0.2688, 0, 0.4098], ["Cl", "8j", 0.1412, 0.1727, 0.7794]], "relaxed_in": "r²SCAN+rVV10", "starting_structure": "a calculated one from the Alexandria database"}, "values": {"electron_mass_mₑ": 0.93, "electron_masses_by_direction_mₑ": {"normal to the bc plane": 0.73, "along c": 0.92, "along b": 1.3}, "electron_density_of_states_mass_mₑ": 0.97, "effective_density_of_conduction_states_at_300_K_per_cm3": 2.4e+19, "distance_to_the_next_conduction_band_of_its_spin_eV": 0.39, "hole_mass_mₑ": 1.0, "hole_masses_by_direction_mₑ": {"at 12° from the normal to the ab plane": 0.6, "along b": 0.84, "at 12° from a": "over 50"}, "hole_density_of_states_mass_mₑ": 4.4, "effective_density_of_valence_states_at_300_K_per_cm3": 2.3e+20, "distance_to_the_next_valence_band_of_its_spin_eV": 0.78}, "ground_state": {"method": "r²SCAN+rVV10", "program": "dft", "energy_above_hull_meV_per_atom": 106, "magnetic_order": "antiferromagnetic", "kind_of_order_is_decided_in_this_method": false}, "notes_on_the_results": {"notes": ["Holes: 0.60 mₑ at 12° from the normal to the ab plane, 0.84 along b and 220 at 12° from a, with a harmonic mean of 1.05. Their density-of-states mass, with all bands and valleys, is 4.42 mₑ. At the edge's own wavevector, the next band of its spin lies 0.94 eV lower. Among the states within 0.1 eV of the edge, that vertical distance falls to about 0.78 eV.", "The gap of these bands, 0.17 eV, is well under HSE06's, 1.15, so their edges may be other states than the real ones, or have other shapes.", "The magnetic cell is twice as large as the crystal's primitive cell. That folds the bands, so the next band can be the same one, brought from another wavevector.", "The remaining notes are on the crystal's structure and ground state.", "The magnetic order is undecided, since the orders that were compared may have ended in different structures or states.", "Against the structure on which the magnetic orders were first compared, the lowest one's relaxation strains the crystal by up to 3.5% and shifts atoms by up to 0.08 Å."]}, "run_times": {"this_property": ["r²SCAN+rVV10 single point with band energies, 6 runs (16 atoms, 192 k-points, spin-polarised): from 14 s (bands at 1 k-point) to 2.1 min (bands at 320 k-points) on 16 vCPUs, summing to 5.2 min.", "BoltzTraP2, band interpolation and Boltzmann transport (16 atoms, 6 bands, 557 irreducible k-points): 9 s on 4 vCPUs (Intel Xeon).", "Together these used 84 vCPU-minutes."]}}